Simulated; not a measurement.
{"formula": "ScZr6Zn", "space_group": "Amm2", "property": "optical response and colour of a metal", "method": {"name": "r²SCAN", "program": "dft", "known_error": "In our tests on 21 metals, its reflectance near 633 nm missed the measured one by 4 percentage points in the median, but by 19 to 28 in copper, TiN and AuAl₂, and in an earlier test by 38 in VN."}, "notes": ["The spectrum is that of independent particles, without local fields or spin–orbit coupling. The free electrons' damping isn't calculated, but taken as 0.1 eV. The transitions between bands are smeared by 0.1 eV, and their lifetimes, which would smooth peaks and dips, are left out.", "A reflectance is a flat surface's at normal incidence, and the colour is that of its mirror reflection in daylight. They and ε are means over polarisations. The film is free-standing and has that mean ε, and the sunlight is AM1.5G. The sphere is far smaller than the wavelength, and a value for a range is a mean over photon energy.", "The lowest plasmon is taken as the first energy at which ε₁ rises through zero with an ε₂ under 2, or under 5 if that zero is sharp. The strongest peak of energy loss can lie far higher. Over 8 eV ε₁ often grazes zero, so the plasmon can be many eV wide, and another zero could have counted. Its energy hasn't been tested against measurement."], "structure": {"cell": {"a": 4.834, "b": 7.408, "c": 9.982}, "sites": [["Sc", "2a", 0, 0, 0], ["Zr", "2a", 0, 0, 0.4207], ["Zr", "2b", 0.5, 0, 0.2223], ["Zr", "4d", 0, 0.2012, 0.7107], ["Zr", "4e", 0.5, 0.2114, 0.5005], ["Zn", "2b", 0.5, 0, 0.7876]], "relaxed_in": "r²SCAN", "starting_structure": "a calculated one from the Alexandria database"}, "values": {"unscreened_plasma_energy_of_free_electrons_eV": 2.05, "least_unscreened_plasma_energy_over_polarisations_eV": 1.85, "polarisation_of_plasmon_and_onset": "along b", "lowest_plasmon_eV": 15.37, "interband_onset_eV": null, "reflectance_percent": {"450 nm": 58, "550 nm": 58, "633 nm": 59, "650 nm": 59}, "permittivity_at_633_nm": {"ε1": -2.9, "ε2": 25}, "interband_ε2": {"0.5 eV": 102, "0.75 eV": 71, "1 eV": 53, "1.25 eV": 38, "1.5 eV": 30, "2 eV": 25, "3 eV": 16, "5 eV": 6.7}, "plasmonic_quality_−ε1/ε2_at_633_nm": 0.11, "colour_CIELAB": {"L*": 81, "a*": 1, "b*": 1, "C*": 2}, "sunlight_absorbed_by_an_opaque_piece_percent": 37, "daylight_through_a_10_nm_film_percent": 20, "width_of_hyperbolic_range_eV": 0.0, "absorption_of_a_small_sphere_in_water_um2_per_um3": {"400 to 700 nm": 13, "700 to 1350 nm": 4.3}, "mean_interband_ε2_from_800_to_2500_nm": 55}, "ground_state": {"method": "r²SCAN", "program": "dft", "energy_above_hull_meV_per_atom": 121, "magnetic_order": "none"}, "notes_on_the_results": {"notes": ["The free electrons' plasma energy is 2.05 eV (1.8 along a, 2.2 along b and 2.1 along c). The plasmon is given for light polarised along b, where the crystal conducts best. That polarisation's ε₁ first rises through zero at 0.69 eV, but with an ε₂ of 67 that is too damped to count as a plasmon. The lowest zero that is sharp, or has little loss, is the plasmon at 15.37 eV.", "For light polarised along b, the ε₂ of the transitions between bands is already over 1 at 0.3 eV, the lowest energy that is looked at, so no onset is given. A clear window, in which it stays under 1 just above the plasmon, is looked for only where the plasmon lies under 5 eV.", "At 633 nm, depending on the polarisation, it reflects 63% along a, 58% along b and 57% along c, a contrast of 6 points.", "The absorption of a small sphere of it in water has no strong, clear peak between 0.5 and 5 eV, but rises to 80 μm² per μm³ by 5 eV. The sphere's plasmon needs ε₁ near −3.5 and a small ε₂.", "From 0.35 eV to 0.92 eV, ε₁ is negative for one polarisation and positive for another. But to count as hyperbolic it has to be larger in size than ε₂ in both, and no such range is 0.05 eV wide. Within that stretch it comes nearest at 0.44 eV, where ε is 16 + 126i along a, −16 + 126i along b and −0.95 + 113i along c."]}, "run_times": {"this_property": ["r²SCAN single point with independent-particle optics (8 atoms, 336 k-points, 168-point k-mesh for the optics, 135 bands, k·p interpolation between the k-points): 1.9 min on 4 vCPUs (Intel Xeon)."]}}